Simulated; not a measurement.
{"step": "MoH2Cp2* + H* → MoHCp2* + H2*", "abbreviations": {"Cp": "cyclopentadienyl, C5H5"}, "face": "β-Mo₂N(001)", "about": "Part of a network of reactions for the thermal atomic layer deposition of Mo2N on itself. The slab was cut from the crystal at rev-vdW-DF2's lattice (a = 4.244, c = 7.987 Å), and is 10.3 Å thick, with its lowest 67% of atoms held and Mo and N outermost. In rev-vdW-DF2 it had the lowest surface energy of 12 endings with the film's own formula, of 8 low-index faces that aren't polar, each in its smallest cell. In rev-vdW-DF2's tests of this slab with Cl, CO and an adatom, a finer k-mesh than the energies' moved an energy of adsorption by up to 0.03 eV (1.3%), a wider cell (where the site was the same) by 0.01 eV (0.4%), and more held layers by 0.01 eV (0.6%), where the percentages are of those energies' mean size. In rev-vdW-DF2 3.5% of the bulk crystal's phonon modes are imaginary, down to 125i cm⁻¹, so it may distort, though this slab didn't. By that functional's static energies this ending would take up more N wherever the film is stable, so a lone fragment here binds to a face that would probably be partly covered. Vibrations are taken on a rigid slab, so by the reduced mass the stretch of a bond to one of its N, other than H's, can be a quarter or more too low. The film is taken to be this form of the crystal, though it may grow in another, or be amorphous.", "method": "Plane-wave PAW DFT in our DFT code. rev-vdW-DF2 made the structures and vibrations, from starts that learned potentials proposed, and r²SCAN+rVV10, optB88-vdW and RPBE are single points on those structures. optB88-vdW is close kin to rev-vdW-DF2, so their agreement shows little, and RPBE has no dispersion, so it binds large fragments too weakly. A star marks what is adsorbed. Each fragment is alone in its cell on a clean face, where a film that grows is crowded and rough. Energies are electronic, with no zero-point energy unless they say so. The slab is Mo108N54, with its lowest 108 atoms held, in a cell of 1.62 nm² by 27.5 Å, with a dipole correction. Its k-mesh is 2×2 shifted for structures and 2×2 shifted for energies, which are extrapolated from a Gaussian smearing of 0.2 eV. Each energy had a search for lower electronic states. rev-vdW-DF2's also tested for a magnet, and the other methods have spin only where it found one. Wavenumbers are with the slab held still, so by the reduced mass the stretch of a bond to one of its atoms is too low, by up to about half where that atom is much the lighter. Reactants and products are each at their lowest found, and apart, from runs that aren't among those timed here. For a metal complex that any cycle doses, a whole silane, H2, O2, O3 and N2O, that is only among the forms in which it lands from the gas. Atoms count as bonded within 1.22 times the sum of their covalent radii plus 0.1 Å, and hollows of different stacking aren't told apart.", "search": "The learned potential PET-MAD began 54 scans and 120 guesses with the bonds half made, and refined the lowest, which it also tried at 72 other places. Another learned potential climbed from 32 copies of the lowest tops. DFT tried 1 of the lowest paths, and a lower one may exist. Moves between sites and conformers are taken to be faster than the step. One calculator jumped between all these structures, which is the likely cause of any warning on its trajectory's energy. This is a second and harder search, whose top is given in place of the first one's.", "known_errors": ["Against 15 barriers of small molecules on Ru, Rh, Ir and NiAl, derived from measurements (three are those of functionals that match molecular beams, one of them RPBE), the mean absolute error was 0.41 eV (46% of the mean size) in rev-vdW-DF2, 0.50 (55%) in r²SCAN+rVV10, 0.35 (39%) in optB88-vdW and 0.16 (18%) in RPBE. On average rev-vdW-DF2 put the 7 from the gas 0.56 eV (77%) too low, the 5 splittings on the surface 0.29 eV (31%) too low and the 3 recombinations 0.28 eV (22%) too high. In rev-vdW-DF2, 29 differences between them of over 0.2 eV (0.87 on average) were 58% off, and 86% had the right sign. So rev-vdW-DF2 missed our pass mark (0.2 eV and 25%, with differences under 50% off and 85% right in sign). RPBE met it. Trends between faces are barely tested. No measured case had a halogen, a precursor or a large ligand, or was on Mo or a silicide.", "In all 26 whole reactions that were checked against tabulated enthalpies (of metal halides, carbonyls and RuO₄), all four methods put the way from the gaseous precursor to the film too far uphill, by a mean 1.6 to 1.9 eV a molecule (47% to 57% of the mean size). Their spread doesn't show this error, and how it's shared among the steps is unknown.", "A random 162 steps were searched again on PET-MAD alone, about three times as hard and from another seed. In rev-vdW-DF2 its top was over 0.1 eV lower (about 14% of a typical barrier) in 24, and that much higher in 11. Only 10 of the lower ones were converged saddles that lead to the products, and those were at most 0.5 eV lower.", "As a test of the program alone, VASP made r²SCAN+rVV10 single points on the same structures for 1099 steps of smaller fragments without spin. Its barriers differed from our DFT code's by a mean 0.004 eV (0.6% of their mean size), and by at most 0.03."], "outcome": "The top is a saddle that was converged on DFT's forces, with a negative curvature along its mode. DFT relaxations from its two sides gave the structures before and after it. Those could stop at 0.05 eV/Å, so either may be a shelf and no true minimum.", "top_above_the_reactants_eV": {"rev-vdW-DF2": 1.3, "r²SCAN+rVV10": 1.36, "optB88-vdW": 1.23, "RPBE": 1.25, "range": "0.13 eV, 10% of their mean size (0.13 eV without RPBE)"}, "reaction_energy_eV": {"rev-vdW-DF2": 0.61, "r²SCAN+rVV10": 0.58, "optB88-vdW": 0.54, "RPBE": 0.6, "range": "0.07 eV, 12% of their mean size (0.07 eV without RPBE)", "signs": "agree"}, "rates": {"about": "By transition-state theory, at kT/h over the highest in free energy of the top and the two sides, with no tunnelling, diffusion or count of equivalent paths. Where two fragments meet, a constant is per site, and is to be multiplied by both coverages. The adsorbate's atoms vibrate harmonically on a rigid slab, with imaginary modes and those under 50 cm⁻¹ raised to that, which understates the entropy of what is loosely bound.", "°C": [200, 300, 400], "forward": {"rev-vdW-DF2_zero_point_change_to_the_top_eV": -0.02, "rev-vdW-DF2_prefactor_over_the_top_at_300_°C_per_s": "3.6e+13", "log10_rate_constant_per_s": {"rev-vdW-DF2": [-0.2, 2.3, 4.1], "r²SCAN+rVV10": [-0.8, 1.8, 3.7], "optB88-vdW": [0.5, 2.9, 4.6], "RPBE": [0.4, 2.8, 4.5], "range": [1.3, 1.1, 0.9], "range_without_RPBE": [1.3, 1.1, 0.9]}}, "backward": {"rev-vdW-DF2_zero_point_change_to_the_top_eV": -0.07, "rev-vdW-DF2_prefactor_over_the_top_at_300_°C_per_s": "1.5e+13", "log10_rate_constant_per_s": {"rev-vdW-DF2": [6.4, 7.7, 8.6], "r²SCAN+rVV10": [5.6, 7.0, 8.0], "optB88-vdW": [6.5, 7.8, 8.7], "RPBE": [7.0, 8.2, 9.0], "range": [1.4, 1.2, 1.0], "range_without_RPBE": [0.9, 0.8, 0.7]}}}, "in_rev-vdW-DF2": {"apart": {"MoH2Cp2*": "Mo to 4 Mo; C to 1 Mo (×2); C to 2 Mo (×2); H to 1 Mo (×2)", "H*": "H to 4 Mo", "MoHCp2*": "Mo to 4 Mo; C to 1 Mo (×5); C to 2 Mo; H to 1 Mo", "H2*": "H to 1 Mo (×2)"}, "along_the_path": {"before": {"eV_against_the_top_on_the_structures_mesh": -1.27, "parting_Mo1–H23_Å": 1.83, "forming_H23–H24_Å": 2.94, "bonded": "Mo to 4 Mo; C to 2 Mo (×2); H to 1 Mo (×3); C to 1 Mo (×2); H to 5 Mo"}, "top": {"eV_against_the_top_on_the_structures_mesh": 0.0, "parting_Mo1–H23_Å": 3.09, "forming_H23–H24_Å": 0.77, "bonded": "Mo to 4 Mo; C to 2 Mo (×2); H to 1 Mo (×2); C to 1 Mo (×3)"}, "after": {"eV_against_the_top_on_the_structures_mesh": -0.2, "parting_Mo1–H23_Å": 4.79, "forming_H23–H24_Å": 0.75, "bonded": "Mo to 4 Mo; C to 2 Mo (×2); H to 1 Mo (×2); C to 1 Mo (×3)"}}, "at_the_top": {"bonds_to_the_slab_Å": {"Mo1–Mo(s)": [2.73, 2.82, 2.91, 2.91], "C2–Mo(s)": [2.34, 2.34], "C4–Mo(s)": [2.36, 2.39], "H5–Mo(s)": [2.16], "C6–Mo(s)": [2.43], "C10–Mo(s)": [2.31], "C12–Mo(s)": [2.53], "H22–Mo(s)": [1.91]}, "own_bonds_Å": {"C2–C4": 1.49, "C4–C6": 1.47, "C6–C8": 1.39, "Mo1–C10": 2.48, "C2–C10": 1.51, "C8–C10": 1.45, "Mo1–H11": 2.11, "Mo1–C12": 2.27, "Mo1–C14": 2.35, "C12–C14": 1.45, "Mo1–C16": 2.34, "C14–C16": 1.42, "Mo1–C18": 2.28, "C16–C18": 1.44, "Mo1–C20": 2.25, "C12–C20": 1.44, "C18–C20": 1.43, "Mo1–H22": 1.82}, "bader_charge_e": -1.12, "bader_charges_e": {"Mo1": 0.77, "C2": -0.3, "C4": -0.27, "C6": -0.17, "C8": -0.02, "C10": -0.28, "C12": -0.25, "C14": -0.13, "C16": -0.13, "C18": -0.15, "C20": -0.12}, "work_function_eV": {"clean": 4.16, "with_it": 3.65}, "d_band_centre_of_the_bonded_atoms_when_clean_eV": -0.32, "largest_move_of_a_slab_atom_Å": 0.23, "wavenumbers_cm-1": "321i 66 90 122 128 139 143 160 167 220 236 243 284 305 316 319 343 366 452 464 525 543 557 570 642 692 741 768 778 783 788 799 803 813 839 856 875 896 906 933 948 974 977 992 1020 1024 1039 1058 1080 1144 1170 1193 1215 1234 1316 1326 1333 1353 1379 1391 1409 2576 2634 2642 2748 3102 3121 3123 3138 3145 3149 3880", "structure_Å": "Mo1 0.00 0.00 1.71; C2 3.64 0.42 1.46; H3 3.81 1.47 1.86; C4 4.75 -0.56 1.51; H5 5.79 -0.21 1.80; C6 4.27 -1.75 2.23; H7 4.89 -2.56 2.60; C8 2.94 -1.54 2.57; H9 2.33 -2.25 3.13; C10 2.44 -0.28 2.07; H11 1.80 0.35 2.76; C12 -2.18 -0.23 2.29; H13 -3.16 -0.26 1.76; C14 -1.52 -1.39 2.85; H15 -1.75 -2.42 2.61; C16 -0.56 -0.92 3.78; H17 0.12 -1.55 4.36; C18 -0.63 0.51 3.84; H19 -0.04 1.15 4.50; C20 -1.64 0.94 2.93; H21 -1.97 1.96 2.76; H22 0.43 1.77 1.64; H23 0.51 -3.01 2.18; H24 0.47 -3.77 2.03; Mo(s) -2.15 -0.12 -0.24; Mo(s) 2.07 -0.11 -0.20; Mo(s) -0.09 1.95 -0.19; Mo(s) -0.06 -2.19 -0.20; Mo(s) 4.20 1.91 -0.25; Mo(s) 6.25 -0.14 -0.30; Mo(s) 4.25 -2.13 -0.17"}}, "notes": ["Whatever has over nine atoms other than H is in a wider cell than the rest. Each energy is taken against its own cell's clean slab."], "doubts": ["Some of these results are doubtful; see the notes after them."], "notes_on_the_results": {"doubts": ["MoH2Cp2* has a ring that lies on the slab, and holds its Mo by only one carbon, so it's well on the way to splitting.", "MoHCp2* has a ring that lies on the slab, and holds its Mo by only one carbon, so it's well on the way to splitting."]}, "run_times": ["a search for a fragment's poses with the learned potential PET-MAD (185 atoms): 9,831 s on 16 vCPUs (Intel Xeon Platinum 8124M).", "a search for a step's saddles with the learned potential PET-MAD (186 atoms): 11,502 s on 16 vCPUs (AMD EPYC 9755).", "rev-vdW-DF2 search for a saddle and its ends in our DFT code, with the learned potential PET-MAD choosing the steps (186 atoms): 4,490 s on 16 vCPUs (AMD EPYC 9755).", "rev-vdW-DF2 relaxation of a slab in our DFT code (162 atoms): 446 s on 16 vCPUs (Intel Xeon).", "rev-vdW-DF2 single point on a slab in our DFT code, with a search for lower electronic states, 3 runs (162 to 186 atoms): 73 to 1,037 s each on 16 vCPUs (AMD EPYC, AMD EPYC 9755, Intel Xeon).", "r²SCAN+rVV10 single point on a slab in our DFT code, with a search for lower electronic states, 2 runs (162 to 186 atoms): 229 to 603 s each on 16 vCPUs (AMD EPYC, AMD EPYC 9755).", "optB88-vdW single point on a slab in our DFT code, with a search for lower electronic states, 2 runs (162 to 186 atoms): 88 to 413 s each on 16 vCPUs (Intel Xeon, Intel Xeon Platinum 8259CL).", "RPBE single point on a slab in our DFT code, with a search for lower electronic states, 2 runs (162 to 186 atoms): 68 to 185 s each on 16 vCPUs (AMD EPYC, AMD EPYC 9755).", "searches for saddles and their ends with a learned potential, and not DFT (186 atoms): 41 s on one shared H100.", "rev-vdW-DF2 force constants of an adsorbate by finite differences in our DFT code, 4 runs (186 atoms): 1,663 to 4,236 s each on 16 vCPUs (AMD EPYC, AMD EPYC 9755, Intel Xeon 6975P-C)."]}